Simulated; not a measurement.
{"formula": "YZr4Rh5", "space_group": "P4/mmm", "property": "orbital make-up of the electronic states", "method": {"name": "r²SCAN, with Löwdin's projections of the states", "program": "our DFT code", "known_error": "In our tests on 61 crystals, our DFT code and VASP agreed within 0.05 eV on a centre and 1 point on a share nine times in ten, but another choice of orbitals often changes a share by 10 to 60% of itself, and typically moves a centre by 0.1 eV, or by 0.3 for an early metal's d and 0.7 for a metal's p."}, "notes": ["Our DFT code projects the states on free atoms' orbitals, made orthogonal by Löwdin's method, and our own script averages over energy, so counts and shares are approximate.", "A shell's centre is the mean energy of the middle 80% of its filled states, over all its element's atoms, and its marks are the means around their 10% and 90% points. Its count includes its share of the bonds, so a formally empty shell has one too.", "Energies are from the Fermi level, and states are counted down to −12 eV, or −17 for Y 4d and Zr 4d. A shell may have gaps between its marks, so its centre is a mean and needn't be a level. Weight in a distant band can pull a mark far out, and the centre too.", "Densities of states are of both spins, and are converged to about 5%, except beside narrow peaks and in dips. Those at the Fermi level are averaged over about 0.1 eV, so beside a steep edge they take in its tail.", "The rest of the states lies in shells that aren't named, such as most elements' outer s, or in no orbital, as between the atoms. Most metals' empty p shells aren't projected on, so their neighbours' counts and shares take in part of that weight.", "The d shell of Y is wide enough to take in part of the neighbours' states, so its weight in the filled states and at the Fermi level can be too high."], "values": {"filled_shells": {"Y 4d": {"electrons_per_atom": 2.0, "centre_eV": -2.36, "lower_mark_eV": -4.2, "upper_mark_eV": -0.4}, "Zr 4d": {"electrons_per_atom": 2.9, "centre_eV": -3.11, "lower_mark_eV": -4.7, "upper_mark_eV": -0.6}, "Rh 4d": {"electrons_per_atom": 8.3, "centre_eV": -3.12, "lower_mark_eV": -4.4, "upper_mark_eV": -1.6}}, "states_at_the_fermi_level_per_eV_per_atom": 0.72, "mean_states_per_eV_per_atom_in_ranges_from_the_fermi_level": {"−1.5 to 0 eV": 0.49, "−0.3 to 0 eV": 0.73, "0 to 0.3 eV": 0.8, "0 to 1.5 eV": 1.13}, "shares_at_the_fermi_level_percent": {"Zr 4d": 39, "Rh 4d": 38, "Y 4d": 8, "the rest": 14}, "states_at_the_fermi_level_per_eV_per_atom_of_its_element": {"Y 4d": 0.59, "Zr 4d": 0.7, "Rh 4d": 0.55}}, "structure": {"cell": {"a": 3.28, "c": 16.949}, "sites": [["Y", "1a", 0, 0, 0], ["Zr", "2g", 0, 0, 0.2078], ["Zr", "2g", 0, 0, 0.4036], ["Rh", "1d", 0.5, 0.5, 0.5], ["Rh", "2h", 0.5, 0.5, 0.1208], ["Rh", "2h", 0.5, 0.5, 0.3084]], "relaxed_in": "r²SCAN", "starting_structure": "a calculated one from the Alexandria database"}, "ground_state": {"method": "r²SCAN", "program": "our DFT code", "energy_above_hull_meV_per_atom": 45, "magnetic_order": "none"}, "notes_on_the_results": {"notes": ["Within 1.5 eV of the Fermi level the density of states, per eV and atom and averaged over about 0.1 eV, is highest (1.30) at +1.20 eV. Within 1.5 eV of the Fermi level it is lowest (0.29) at −0.95 eV."]}, "run_times": {"this_property": ["Our DFT code, r²SCAN single point with density of states (10 atoms, 363 k-points, 1,600-point k-mesh for the density of states): 23 s on 16 vCPUs (AMD EPYC)."]}}